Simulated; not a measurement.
{"material": "amorphous SiO₂/largely crystalline HfO₂ with an oxide layer of 75% Pb and 25% Cs", "family": "dipole layers between amorphous silica and largely crystalline hafnia", "design": {"dopant": "Cs", "codopant": "Pb", "share": 75}, "added_cations_1e14_per_cm2": {"Cs": 1.81, "Pb": 5.44}, "method": "Learned potentials made this structure. NEP89 quenched the two films, and PET-MAD relaxed them, and then, with every mass set to 25 u, melted the middle of the stack at 5000 K, held it at 3200 K for 4.5 ps, cooled it to 1400 K in 9 ps and then to 100 K, and relaxed it. r²SCAN at 500 eV (PAW, Γ point, dipole correction) then relaxed it for up to 12 steps, towards 0.12 eV/Å. Atoms tagged 0 stayed where the potentials put them, and those tagged 2 moved as one body. The undoped stacks' and crystalline oxides' values were calculated beforehand in the DFT code, with the same PAW files. A threshold shift is the vacuum step of a blank, which is the same stack with a layer of HfO₂, less this stack's.", "check_against_measurements": "This method missed its check: for six elements, differences between mean shifts were 0.32 V off, where 0.25 was allowed and predicting no change gives 0.44. That supports a large change's direction, and not its size. The other quantities are unchecked. No measured shift was compared for Cs. No measured shift was compared for Pb.", "limits": "There is no silicon channel, gate metal or fixed charge, and the layer was put at the interface by hand. The potentials have no explicit long-range electrostatics. PET-MAD's energies favour large dipoles more than r²SCAN's do, so it probably exaggerates differences between layers. The slab's free faces can set its gap. The melt's height is fixed by an assumed volume for each oxide, which the added thickness mostly repeats.", "note": "This is one small glass. Its step scatters from glass to glass by 0.6 to 1.2 V, depending on the layer, so only the mean of many is a prediction. A state's shares are as the DFT code divides it among the atoms, and another division would give other shares.", "zero_of_the_shifts": "The blank only adds HfO₂ to HfO₂, which should shift nothing, yet its vacuum step lies 0.26 ± 0.05 V from that of the stack with no layer, for an unknown cause. So the zero of these shifts is unsure by about that much, and those from the blank were mostly more negative than the measured ones.", "threshold_shift_of_all_cells_V": {"mean": -1.32, "standard_error": 0.08, "cells": 127, "mean_from_the_stack_with_no_layer": -1.052}, "r2SCAN": {"vacuum_step_hafnia_less_silica_eV": -0.966, "slab_gap_eV": 3.037, "highest_filled_state_shares": {"Si": 0.01, "O": 0.74, "Hf": 0.02, "Pb": 0.23, "Cs": 0.0}, "lowest_empty_state_shares": {"Si": 0.0, "O": 0.38, "Hf": 0.05, "Pb": 0.56, "Cs": 0.01}, "threshold_shift_V": -0.951, "largest_force_left_eV_per_angstrom": 0.428, "dopants": {"Cs": {"effective_coordination_number": 5.57, "oxygen_bond_angstrom": 3.096, "share_of_its_oxygens_on_Si": 0.33, "share_of_its_oxygens_on_Hf": 0.67}, "Pb": {"effective_coordination_number": 3.15, "oxygen_bond_angstrom": 2.279, "share_of_its_oxygens_on_Si": 0.36, "share_of_its_oxygens_on_Hf": 0.57}}, "Si_O_Si_bridges": 47, "oxygens_on_one_Si": 3, "O_O_bonds": 0}, "structure_from_the_learned_potentials": {"cell_angstrom": [10.5, 10.5, 30.0], "elements": "Si Si O O Si O Si O O O O O Si O O O Si O O O O Si O O Si O O O O O Si O O O O O O Si O O Si O O O Si O O O O O O Si O Si O O O Si O Si Si O Si Si Si Si Si O Si O Si O O O O Hf O Hf O O Hf O O Hf Hf Hf O Hf Hf O Hf O O O O O O O O Hf Hf O O O Hf Hf O Hf O O O O O Hf O O Hf Hf O O O Hf O O O O O Hf O O O Hf Hf O O O O Hf Hf Hf O O O O Pb Pb Pb O Pb O Pb Cs O Pb O O O Cs O", "tags": "111011001010100101001111001110011000111011100111001000000111101000000110222122221111121121111222212122212212221121122211112111211122212211212121111111111111111", "positions_angstrom": [[10.326, 7.247, 11.566], [9.745, 4.277, 11.496], [9.74, 7.499, 10.072], [8.092, 8.083, 7.857], [0.17, 2.727, 9.174], [0.379, 0.613, 12.584], [3.524, 4.917, 7.882], [3.116, 3.634, 6.938], [1.667, 10.12, 10.342], [4.098, 6.416, 5.39], [4.376, 3.312, 11.534], [0.769, 2.7, 5.961], [1.088, 0.916, 11.152], [2.774, 8.664, 6.36], [2.64, 6.227, 7.523], [7.644, 1.457, 9.83], [5.498, 5.743, 6.023], [0.118, 4.04, 10.14], [1.29, 6.825, 5.435], [4.812, 10.078, 5.954], [3.513, 8.25, 10.35], [4.315, 4.749, 10.71], [10.161, 5.719, 12.088], [3.59, 8.082, 13.044], [6.309, 0.128, 6.149], [5.06, 5.32, 7.529], [6.84, 8.373, 13.388], [3.59, 5.878, 11.623], [3.373, 4.543, 9.426], [6.863, 2.955, 7.592], [2.055, 2.389, 6.917], [5.179, 2.087, 9.384], [1.4, 7.516, 11.7], [10.346, 6.828, 7.776], [1.585, 2.335, 8.476], [8.13, 5.674, 8.87], [3.84, 2.045, 14.609], [7.438, 0.772, 11.303], [6.006, 1.358, 11.854], [6.619, 6.899, 5.966], [9.764, 1.655, 13.246], [10.391, 1.483, 10.17], [7.341, 6.977, 11.127], [3.594, 10.123, 8.39], [2.75, 7.057, 6.129], [8.15, 4.384, 11.155], [5.808, 5.11, 10.248], [7.457, 9.649, 11.155], [6.418, 1.572, 5.389], [9.166, 7.465, 5.535], [8.39, 1.207, 12.496], [3.431, 10.082, 6.783], [10.021, 4.987, 6.024], [7.791, 7.989, 6.249], [2.642, 0.963, 6.419], [6.151, 4.342, 5.415], [6.517, 0.387, 7.734], [3.027, 7.438, 11.699], [6.635, 5.655, 18.904], [3.201, 9.792, 9.93], [4.727, 1.772, 10.917], [9.66, 3.036, 7.944], [7.349, 5.547, 10.341], [9.029, 7.041, 8.696], [10.364, 6.546, 6.165], [6.956, 3.012, 5.959], [6.589, 1.735, 8.619], [8.534, 3.008, 5.562], [9.867, 3.431, 6.37], [2.273, 1.964, 11.46], [7.715, 8.29, 12.051], [7.341, 9.453, 5.696], [5.977, 7.414, 24.604], [8.369, 9.163, 22.597], [3.169, 0.413, 24.552], [5.501, 3.887, 19.152], [5.648, 2.164, 22.794], [9.786, 0.41, 23.083], [5.976, 0.414, 24.605], [3.12, 9.165, 22.595], [0.179, 7.239, 19.06], [9.459, 3.933, 20.996], [1.392, 5.492, 18.975], [2.821, 2.189, 20.524], [0.212, 3.922, 19.474], [7.121, 9.163, 24.182], [9.644, 9.206, 18.974], [8.023, 2.12, 20.459], [4.535, 7.414, 23.078], [5.229, 7.211, 17.03], [2.983, 9.158, 20.55], [1.694, 3.926, 20.906], [9.318, 8.162, 12.472], [5.648, 5.663, 22.792], [3.119, 2.165, 22.596], [0.727, 0.41, 24.608], [3.119, 5.667, 22.596], [4.842, 0.654, 17.052], [8.417, 3.915, 24.557], [8.022, 5.699, 20.466], [1.873, 5.661, 24.183], [5.976, 3.915, 24.606], [0.398, 9.162, 22.795], [0.926, 7.733, 17.331], [7.122, 5.663, 24.183], [1.872, 2.162, 24.183], [9.379, 5.582, 18.894], [7.122, 2.163, 24.183], [0.727, 3.912, 24.611], [3.168, 3.914, 24.551], [6.988, 7.466, 20.593], [4.253, 7.397, 20.878], [8.369, 2.165, 22.598], [5.514, 7.439, 19.009], [9.734, 1.647, 14.801], [3.169, 7.414, 24.554], [9.785, 7.411, 23.083], [4.536, 3.915, 23.079], [1.397, 2.338, 19.002], [1.725, 0.274, 20.452], [5.307, 3.909, 17.018], [2.832, 5.659, 20.471], [0.397, 5.662, 22.796], [6.621, 2.132, 18.852], [4.062, 2.226, 18.987], [9.495, 7.367, 20.898], [0.396, 2.162, 22.798], [5.456, 0.426, 19.042], [4.233, 3.938, 20.901], [6.64, 9.202, 18.796], [0.729, 7.412, 24.608], [1.874, 9.16, 24.182], [9.785, 3.911, 23.084], [1.368, 0.097, 17.528], [8.418, 7.414, 24.557], [8.418, 0.412, 24.555], [4.272, 0.404, 20.872], [8.127, 9.174, 20.42], [4.536, 0.415, 23.08], [0.197, 0.558, 19.146], [5.647, 9.164, 22.792], [9.509, 0.452, 20.928], [8.369, 5.666, 22.598], [6.968, 3.889, 20.656], [2.547, 3.215, 13.29], [5.813, 2.096, 15.654], [2.776, 1.916, 16.91], [10.068, 3.179, 12.625], [3.87, 5.591, 16.614], [9.422, 2.21, 18.952], [2.644, 8.941, 16.752], [9.147, 9.545, 15.733], [1.725, 7.587, 20.34], [5.003, 9.576, 13.655], [4.076, 5.595, 18.9], [3.977, 9.124, 18.822], [4.109, 0.251, 10.882], [7.922, 5.318, 16.126], [6.979, 0.382, 20.62]]}, "structure_after_r2SCAN": {"cell_angstrom": [10.5, 10.5, 30.0], "elements": "Si Si O O Si O Si O O O O O Si O O O Si O O O O Si O O Si O O O O O Si O O O O O O Si O O Si O O O Si O O O O O O Si O Si O O O Si O Si Si O Si Si Si Si Si O Si O Si O O O O Hf O Hf O O Hf O O Hf Hf Hf O Hf Hf O Hf O O O O O O O O Hf Hf O O O Hf Hf O Hf O O O O O Hf O O Hf Hf O O O Hf O O O O O Hf O O O Hf Hf O O O O Hf Hf Hf O O O O Pb Pb Pb O Pb O Pb Cs O Pb O O O Cs O", "tags": "111011001010100101001111001110011000111011100111001000000111101000000110222122221111121121111222212122212212221121122211112111211122212211212121111111111111111", "positions_angstrom": [[10.304, 7.298, 11.549], [9.69, 4.329, 11.454], [9.739, 7.542, 10.05], [8.092, 8.083, 7.857], [0.176, 2.738, 9.161], [0.676, 0.876, 12.498], [3.524, 4.917, 7.882], [3.116, 3.634, 6.938], [1.776, 10.044, 10.344], [4.098, 6.416, 5.39], [4.444, 3.391, 11.524], [0.769, 2.7, 5.961], [1.291, 0.928, 11.004], [2.774, 8.664, 6.36], [2.64, 6.227, 7.523], [7.644, 1.416, 9.839], [5.498, 5.743, 6.023], [0.097, 4.048, 10.13], [1.29, 6.825, 5.435], [4.812, 10.078, 5.954], [3.554, 8.157, 10.355], [4.342, 4.776, 10.676], [10.094, 5.765, 12.051], [3.488, 7.996, 13.124], [6.309, 0.128, 6.149], [5.06, 5.32, 7.529], [6.844, 8.135, 13.464], [3.612, 5.866, 11.638], [3.353, 4.565, 9.426], [6.863, 2.955, 7.592], [2.055, 2.389, 6.917], [5.169, 2.078, 9.382], [1.389, 7.497, 11.679], [10.346, 6.828, 7.776], [1.585, 2.335, 8.476], [8.13, 5.674, 8.87], [3.544, 2.187, 13.98], [7.381, 0.784, 11.342], [5.991, 1.459, 11.867], [6.619, 6.899, 5.966], [9.884, 1.695, 13.138], [10.5, 1.472, 10.145], [7.353, 6.989, 11.111], [3.594, 10.123, 8.39], [2.75, 7.057, 6.129], [8.094, 4.393, 11.138], [5.792, 5.192, 10.16], [7.337, 9.65, 11.29], [6.418, 1.572, 5.389], [9.166, 7.465, 5.535], [8.509, 1.135, 12.447], [3.431, 10.082, 6.783], [10.021, 4.987, 6.024], [7.791, 7.989, 6.249], [2.642, 0.963, 6.419], [6.151, 4.342, 5.415], [6.517, 0.387, 7.734], [3.022, 7.414, 11.722], [6.026, 5.955, 18.026], [3.326, 9.71, 9.934], [4.62, 1.738, 10.914], [9.66, 3.036, 7.944], [7.328, 5.576, 10.316], [9.029, 7.041, 8.696], [10.364, 6.546, 6.165], [6.956, 3.012, 5.959], [6.589, 1.735, 8.619], [8.534, 3.008, 5.562], [9.867, 3.431, 6.37], [2.599, 1.912, 11.094], [7.661, 8.27, 12.099], [7.341, 9.453, 5.696], [5.328, 7.706, 23.714], [7.721, 9.454, 21.707], [2.521, 0.705, 23.662], [4.904, 4.174, 18.262], [4.999, 2.455, 21.903], [9.138, 0.701, 22.192], [5.328, 0.706, 23.714], [2.471, 9.456, 21.705], [-0.471, 7.494, 18.179], [8.834, 4.214, 20.099], [0.787, 5.783, 18.08], [2.216, 2.489, 19.625], [-0.388, 4.199, 18.585], [6.472, 9.454, 23.292], [9.06, 9.488, 18.144], [7.414, 2.414, 19.571], [3.886, 7.705, 22.187], [4.763, 7.574, 16.057], [2.379, 9.472, 19.647], [1.07, 4.222, 20.005], [9.301, 8.223, 12.447], [4.999, 5.954, 21.902], [2.47, 2.456, 21.705], [0.079, 0.702, 23.718], [2.47, 5.958, 21.705], [4.433, 0.838, 16.221], [7.769, 4.206, 23.666], [7.4, 5.972, 19.584], [1.224, 5.952, 23.292], [5.328, 4.206, 23.716], [-0.251, 9.454, 21.904], [0.095, 7.934, 16.367], [6.473, 5.954, 23.292], [1.224, 2.453, 23.292], [8.759, 5.845, 18.021], [6.473, 2.454, 23.293], [0.078, 4.203, 23.72], [2.519, 4.205, 23.66], [6.345, 7.755, 19.73], [3.621, 7.683, 20.005], [7.72, 2.456, 21.708], [4.929, 7.744, 18.169], [9.98, 1.651, 14.694], [2.52, 7.705, 23.663], [9.136, 7.703, 22.192], [3.887, 4.206, 22.188], [0.8, 2.611, 18.101], [1.113, 0.602, 19.672], [4.759, 4.235, 16.162], [2.227, 5.969, 19.558], [-0.252, 5.953, 21.906], [6.032, 2.43, 17.978], [3.473, 2.489, 18.09], [8.857, 7.637, 20.005], [-0.252, 2.453, 21.907], [4.872, 0.686, 18.192], [3.598, 4.262, 19.972], [6.113, 9.467, 17.899], [0.08, 7.703, 23.717], [1.225, 9.452, 23.291], [9.136, 4.202, 22.193], [0.896, 0.194, 16.907], [7.769, 7.705, 23.667], [7.77, 0.704, 23.665], [3.654, 0.696, 19.993], [7.516, 9.454, 19.544], [3.888, 0.706, 22.189], [-0.389, 0.839, 18.339], [4.999, 9.456, 21.902], [8.883, 0.743, 20.058], [7.72, 5.957, 21.707], [6.338, 4.179, 19.779], [2.401, 3.487, 12.811], [5.475, 2.364, 14.981], [2.145, 2.015, 16.016], [10.002, 3.244, 12.588], [3.371, 5.89, 15.675], [8.822, 2.476, 18.083], [1.821, 9.067, 15.797], [8.465, 9.905, 15.333], [1.117, 7.919, 19.37], [4.942, 9.172, 14.271], [3.482, 5.981, 17.967], [3.459, 9.378, 17.972], [4.3, 0.109, 10.838], [7.453, 5.828, 15.212], [6.372, 0.664, 19.74]]}, "run_times": ["melt and quench of 2 cells with the learned potential PET-MAD, 64 runs (159 atoms): 3,173 to 6,071 s each on 4 vCPUs (AMD EPYC).", "r²SCAN relaxation, 127 runs (159 atoms): 117 to 1,198 s each on 16 vCPUs (AMD EPYC, Intel Xeon).", "HSE06 single point, 4 runs (159 atoms): 474 to 796 s each on 16 vCPUs (AMD EPYC, Intel Xeon)."]}